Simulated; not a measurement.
{"formula": "MoSn2", "space_group": "P6_222", "property": "surface energy and work function", "of": {"face": "(1 0 -1 1)", "termination": "Sn, with Sn at 0.18 Å and MoSn at 0.47 Å beneath it as cut"}, "method": {"name": "r²SCAN on a slab", "program": "dft", "known_error": "In our r²SCAN tests, work functions were 0.2 eV too low on average and up to 0.7 (37 faces of 16 crystals), and five elements' mean surface energies within 21% of measurement; compounds' are untested."}, "notes": ["The surface stress is rough: in our test on one face of a metal, it went from 0.8 to 1.9 N/m with the mesh and the thickness.", "The cut breaks 33.8 Sn–Sn (2.94 to 3.64 Å), 14.5 Mo–Sn (2.86 to 2.90 Å) and 2.4 Mo–Mo (2.76 Å) bonds per nm², for the two new faces together.", "The slab is bare and stoichiometric. A learned potential (PET-OMat) chose its cut and starting positions, from which r²SCAN relaxed it. A reconstruction may have been missed, and no other thickness was tried.", "The values leave out spin–orbit coupling.", "The remaining notes are on the crystal's structure and ground state.", "r²SCAN puts grey tin, the reference for Sn, about 0.1 eV per atom too far below white tin, the metal (against the real difference in Mehl et al., arXiv:2010.07168). So a metal's formation energy can be about 0.1 eV too high for each Sn atom, as our fit to measured intermetallics also finds, with a wide scatter. That changes its energy above the hull only where elemental Sn is a competing phase."], "structure": {"cell": {"a": 5.513, "c": 14.241}, "sites": [["Mo", "3a", 0, 0, 0], ["Mo", "3c", 0.5, 0, 0], ["Sn", "6f", 0.5, 0, 0.3968], ["Sn", "6j", 0.1673, 0.3346, 0.5]], "relaxed_in": "r²SCAN", "starting_structure": "a calculated one from the Materials Project", "slab": {"atoms": 54, "thickness_A": 13.6, "surface_cell": {"a": 5.51, "b": 15.27, "gamma": 79.6}}}, "values": {"surface_energy_J_per_m2": 1.11, "work_function_eV": 4.27, "tensile_surface_stress_averaged_over_directions_N_per_m": 1.3, "outer_atoms_move_out_from_slab_middle_A": {"Sn": -0.16}}, "ground_state": {"method": "r²SCAN", "program": "dft", "energy_above_hull_meV_per_atom": 61, "magnetic_order": "none"}, "run_times": {"this_property": ["The learned potential PET-OMat, first guess at the structure, which DFT may not use (18 atoms): 7 s on 4 vCPUs (AMD EPYC).", "The learned potential PET-OMat, screening and relaxations of candidate slabs, 3 runs (at most 112 atoms): from 34 s (1 face) to 4.5 min (13 faces) on 16 vCPUs (AMD EPYC), summing to 6.1 min.", "r²SCAN relaxation in a fixed cell, 5 runs (cell with vacuum): from 3.0 min (18 atoms, 49 k-points, 6 steps) to 34 min (54 atoms, 21 k-points, 10 steps) on 16 vCPUs (AMD EPYC), summing to 96 min.", "r²SCAN single point, 9 runs: from 19 s (18 atoms, 500 k-points) to 8.6 min (54 atoms, 40 k-points, cell with vacuum) on 16 vCPUs (AMD EPYC), summing to 33 min.", "Together these used 36 vCPU-hours.", "These runs were for 5 cuts of its faces together."]}}